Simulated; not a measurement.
{"formula": "MgGa4", "space_group": "Imma", "property": "optical response and colour of a metal", "method": {"name": "r²SCAN", "program": "dft", "known_error": "In our tests on 21 metals, its reflectance near 633 nm missed the measured one by 4 percentage points in the median, but by 19 to 28 in copper, TiN and AuAl₂, and in an earlier test by 38 in VN."}, "notes": ["The spectrum is that of independent particles, without local fields or spin–orbit coupling. The free electrons' damping isn't calculated, but taken as 0.1 eV. The transitions between bands are smeared by 0.1 eV, and their lifetimes, which would smooth peaks and dips, are left out.", "A reflectance is a flat surface's at normal incidence, and the colour is that of its mirror reflection in daylight. They and ε are means over polarisations. The film is free-standing and has that mean ε, and the sunlight is AM1.5G. The sphere is far smaller than the wavelength, and a value for a range is a mean over photon energy.", "The lowest plasmon is taken as the first energy at which ε₁ rises through zero with an ε₂ under 2, or under 5 if that zero is sharp. The strongest peak of energy loss can lie far higher. Over 8 eV ε₁ often grazes zero, so the plasmon can be many eV wide, and another zero could have counted. Its energy hasn't been tested against measurement."], "values": {"unscreened_plasma_energy_of_free_electrons_eV": 8.87, "least_unscreened_plasma_energy_over_polarisations_eV": 8.75, "polarisation_of_plasmon_and_onset": "none, as they are those of the mean ε", "lowest_plasmon_eV": 13.66, "interband_onset_eV": null, "reflectance_percent": {"450 nm": 88, "550 nm": 87, "633 nm": 86, "650 nm": 87}, "permittivity_at_633_nm": {"ε1": -43, "ε2": 25}, "interband_ε2": {"0.5 eV": 177, "0.75 eV": 109, "1 eV": 79, "1.25 eV": 54, "1.5 eV": 38, "2 eV": 23, "3 eV": 7.7, "5 eV": 1.9}, "plasmonic_quality_−ε1/ε2_at_633_nm": 1.7, "colour_CIELAB": {"L*": 95, "a*": 0, "b*": -1, "C*": 1}, "sunlight_absorbed_by_an_opaque_piece_percent": 12, "daylight_through_a_10_nm_film_percent": 10, "width_of_hyperbolic_range_eV": 0.0, "absorption_of_a_small_sphere_in_water_um2_per_um3": {"400 to 700 nm": 3.9, "700 to 1350 nm": 1.0}, "mean_interband_ε2_from_800_to_2500_nm": 84}, "structure": {"cell": {"a": 4.029, "b": 5.666, "c": 15.774}, "sites": [["Mg", "4e", 0, 0.25, 0.3985], ["Ga", "4a", 0, 0, 0], ["Ga", "4e", 0, 0.25, 0.595], ["Ga", "8h", 0, 0.0072, 0.8063]], "relaxed_in": "r²SCAN", "starting_structure": "a calculated one from the Alexandria database"}, "ground_state": {"method": "r²SCAN", "program": "dft", "energy_above_hull_meV_per_atom": 97, "magnetic_order": "none"}, "notes_on_the_results": {"notes": ["The free electrons' plasma energy is 8.87 eV (8.9 along a, 8.7 along b and 9.0 along c). With the transitions between bands, the lowest plasmon lies at 13.66 eV, where the mean ε₁ rises through zero and ε₂, with the free electrons' part, is 0.09.", "The mean ε₂ of the transitions between bands is already over 1 at 0.3 eV, the lowest energy that is looked at, so no onset is given. A clear window, in which it stays under 1 just above the plasmon, is looked for only where the plasmon lies under 5 eV.", "At 633 nm, depending on the polarisation, it reflects 85% along a, 84% along b and 89% along c, a contrast of 5 points.", "The absorption of a small sphere of it in water has no strong, clear peak between 0.5 and 5 eV, but rises to 44 μm² per μm³ by 5 eV. The sphere's plasmon needs ε₁ near −3.5 and a small ε₂."]}, "run_times": {"this_property": ["r²SCAN single point with independent-particle optics (10 atoms, 384 k-points, 118 bands, k·p interpolation between the k-points): 90 s on 4 vCPUs (AMD EPYC)."]}}